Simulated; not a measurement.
{"formula": "RbNa2As", "space_group": "Pmmn", "property": "Bader charges", "method": {"name": "r²SCAN+rVV10, with Bader's analysis of the density", "program": "our DFT code", "known_error": "In our tests on over 100 crystals, our DFT code's and VASP's mean charges of an element differed by 0.01 e in the median, and by about 0.3 e at most, in perchlorates, where our DFT code's match a calculation with all the electrons."}, "notes": ["A Bader charge is not an oxidation state: in a salt it's usually smaller, and in an alloy it also counts how the atoms share the space.", "Our own script averages the atoms' charges, and gives any maximum of the density on a bond between two like atoms of a non-metal or metalloid to those atoms."], "caution": "The crystal's structure or ground state is in some doubt; see the notes after the results.", "structure": {"origin_choice": 2, "cell": {"a": 5.054, "b": 6.829, "c": 7.207}, "sites": [["Rb", "2a", 0.25, 0.25, 0.0735], ["Na", "4e", 0.25, 0.0294, 0.6123], ["As", "2b", 0.25, 0.75, 0.2953]], "relaxed_in": "r²SCAN+rVV10", "starting_structure": "a calculated one from the Alexandria database"}, "values": {"mean_charges_e": {"Rb": 0.68, "Na": 0.75, "As": -2.18}, "mean_basin_volumes_Å3": {"Rb": 35.1, "Na": 12.6, "As": 64.2}}, "ground_state": {"method": "r²SCAN+rVV10", "program": "our DFT code", "energy_above_hull_meV_per_atom": 13, "magnetic_order": "none"}, "notes_on_the_results": {"notes": ["The remaining notes are on the crystal's structure and ground state.", "Learned potentials relaxed some other structures of this formula and put them higher, and DFT didn't calculate them, so one may still be lower.", "In r²SCAN+rVV10, a gap as narrow as this crystal's is often half the real one, or less."]}, "run_times": {"this_property": ["Our DFT code, r²SCAN+rVV10 single point with Bader charges (8 atoms, 160 k-points): 26 s on 4 vCPUs (Intel Xeon)."]}}